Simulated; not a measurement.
{"formula": "Cs2KPuO5", "space_group": "Immm", "property": "magnetic ground state among collinear orders", "method": {"name": "r²SCAN+U (U = 1 eV on Pu)", "program": "dft", "known_error": "Our tests don't give its error for the magnetic order of a compound of Np or Pu, and it can choose the wrong order, or give one to a crystal that really has none."}, "notes": ["The moments are spins alone, and a site's is that within a sphere whose radius is about 0.4 of its atom's shortest bond.", "A label such as O2 counts that element's sites, in the structure's order.", "The values with spin–orbit coupling rest on a further run, with no atom moved and the spins started along c. All the others leave it out. A small change in an actinide's spin doesn't show that the coupling matters little.", "The moments on plutonium are the spins alone, without the orbital moment, which opposes the spin and is usually as large or larger. The real moments on plutonium, and their order, may be quite different, or they may vanish.", "With spin–orbit coupling a gap in r²SCAN+U is usually too narrow, so it needn't be nearer the real one than the gap without."], "caution": "Some of these results are doubtful; see the notes after them.", "values": {"magnetic_order": "antiferromagnetic", "kind_of_order_is_decided_in_this_method": true, "net_moment_μB_per_formula_unit": 0.0, "site_moments_μB": {"Pu": [1.15, -1.15], "O2": [0.07, -0.07]}, "with_spin_orbit": {"sizes_of_spin_moments_μB": {"Pu": 1.08}}, "without_it_on_the_same_k_points": {"sizes_of_spin_moments_μB": {"Pu": 1.15}}, "list_of_orders": [{"order": "the ground state's order (spins opposed in all of the Pu–Pu pairs at 4.33 Å, all at 6.29 Å and half at 7.86 Å)", "energy_meV_per_magnetic_atom": -9.6}, {"order": "spins opposed in all of the Pu–Pu pairs at 4.33 Å, none at 6.29 Å and half at 7.86 Å", "energy_meV_per_magnetic_atom": -9.6}, {"order": "parallel spins", "energy_meV_per_magnetic_atom": 0}, {"order": "spins opposed in none of the Pu–Pu pairs at 4.33 Å, all at 6.29 Å and half at 7.86 Å", "energy_meV_per_magnetic_atom": 0.1}]}, "structure": {"cell": {"a": 4.331, "b": 6.287, "c": 13.75}, "sites": [["Cs", "4i", 0, 0, 0.2768], ["K", "2b", 0, 0.5, 0.5], ["Pu", "2d", 0.5, 0, 0.5], ["O", "2c", 0.5, 0.5, 0], ["O", "8l", 0, 0.2833, 0.0998]], "relaxed_in": "r²SCAN+U (U = 1 eV on Pu)", "starting_structure": "a calculated one from the Alexandria database"}, "ground_state": {"method": "r²SCAN+U", "program": "dft", "energy_above_hull_meV_per_atom": 22}, "notes_on_the_results": {"notes": ["By their coarse meshes of k-points, the list's energies can be several meV off.", "Spins are opposed in all of the Pu–Pu pairs at 4.33 Å. The spins form alternating (110) layers, 3.6 Å apart. The pairs that O bridges at over 140° are Pu–O–Pu at 4.33 Å (180°), all opposed.", "This is the lowest state found from six collinear starts. The list's distances and energies, per Pu, are from rougher runs with fewer k-points, on the structure relaxed from parallel spins. With the full k-points, and relaxed only where that promised a gain, this state lies 9.6 meV per Pu below parallel spins. Relaxing this order promised next to no gain, so its structure is the one to which the parallel start relaxed. The list leaves out further states, from +0.1 up.", "The electrons with a U may settle in several states, and this is the lowest that a search found in this cell."]}}